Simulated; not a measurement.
{"film": "Cu", "face": "Cu(111)", "precursor": "Cu(hfac)(vtms)", "co_reactants": ["SiH4"], "abbreviations": {"vtms": "vinyltrimethylsilane, SiC5H12", "Hhfac": "hexafluoroacetylacetone (enol), C5H2O2F6", "hfac": "hexafluoroacetylacetonate, C5HO2F6"}, "about": "A calculated cycle of thermal atomic layer deposition (ALD), in growth on one face of the film itself, so it says nothing of nucleation on another material. Its values are calculated, and use a measurement only where they say so. The precursor and the process may never have been tried, and volatility wasn't calculated. * marks an adsorbed species, (g) a gas and (s) a solid. Formulas show which atoms are joined, and no multiple bonds.", "caveat": "In rev-vdW-DF2's tests of this slab with Cl, CO and an adatom, a finer k-mesh than the energies' moved an energy of adsorption by up to 0.02 eV (1.4%), a wider cell (where the site was the same) by 0.03 eV (2.2%), and more held layers by 0.04 eV (3.0%), where the percentages are of those energies' mean size.", "series": ["Thermal ALD on Cu(111) with SiH4, in which the metal's precursor changes", "Thermal ALD on Cu(111) from Cu(hfac)(vtms), in which the co-reactant changes", "Thermal ALD from Cu(hfac)(vtms) and SiH4, in which the film or its face changes"], "method": {"slab": "The slab was cut from the crystal at rev-vdW-DF2's lattice (a = 3.608 Å), and is 6.2 Å thick, with its lowest 50% of atoms held.", "dft": "Plane-wave PAW DFT in our DFT code. Each adsorbed fragment and each step was calculated alone on a slab about 11 to 14 Å wide. Learned potentials proposed poses and paths, and rev-vdW-DF2 gave the structures and the adsorbates' harmonic vibrations. r²SCAN+rVV10, optB88-vdW and RPBE are single points on those. optB88-vdW is close kin to rev-vdW-DF2, so their agreement shows little. RPBE has no dispersion, and can leave a molecule unbound on those structures, which acts as a false barrier to its landing, so its kinetics means little for bulky precursors.", "network": "The steps were listed by rule: the loss of each ligand, the scissions of small fragments, chosen transfers of H and of ligands, and the ways to volatile products. A step outside that list may be faster. A metal complex or silane that any of our cycles doses is taken only in the pose in which it lands, even where a step makes it on the face. Some have a form that is lower by 0.2 to about 2 eV, so such a step can be far too slow. A larger ligand breaks down only by the one or two routes that a rough search with the learned potential PET-MAD found easiest, and takes H in one order. That choice matters: for one Ru precursor, adding other cycles' carbon fragments cut the growth 7 to 600 times, and the precursor's own deposition thousands of times.", "rates": "Harmonic transition-state theory, on the adsorbates' own modes less a saddle's lowest, with those under 50 cm⁻¹ raised to that, and ideal gases with their full entropy. There's no tunnelling, and equivalent paths count once. Diffusion and a molecule's landing in its adsorbed state are assumed to have no barrier. An atom joins or leaves a solid, with no barrier, as a bare adatom. On a flat face a lone one usually lies well above the solid, so the last ligand may leave more easily at a real step or island. A metal atom can also do so with one of the face's O, as at a kink, and in a further run with one halogen. Either can give etching, which may or may not be real. Where DFT's layers of a compound film's own elements, or of Al or Zn, gather into islands, atoms also pass straight between those and the solids, which can speed etching as well as growth, though a step's values are a lone adatom's. Other atoms first have to leave theirs.", "simulation": "Our own mean-field rate equations, with 15 sites a nm² and nothing fitted to measurements, ran from the clean face for up to 100 cycles. Residues can go on building up for thousands, so even a growth that isn't marked as still changing may later fall, or stop. By-products never return, one with a metal, Si or B but no C or H leaves no faster than its vapour pressure in that functional allows (where it isn't also a reactant, and the calculated solids and 100 Pa of O2 can make it up; RPBE's is often many powers of ten above the others', and can give false etching), and the face keeps its structure. In a cycle, residues stay on top and block the face, and a solid that their chemical potentials favour is only noted. The precursor was also run by itself, on the steps that all its cycles on this face share, and once more with its metal's carbides, nitrides, oxides and phosphides free to grow and one atomic layer of the film within reach. Any carbon of its own can also become graphite, with no barrier, in a third such run, and in no other. In those three its own O, and its N except on a nitride, are crowded as its other fragments are. No other solid has a surface of its own, so the model can miss the growth of an oxide that ends a real window. The cycles ended sooner only where they repeated exactly, or were very slow to integrate. Any others are marked as still changing if their deposit varied by over 5% plus 0.005 atoms a nm² in the last 30, unless they swing. A swing's mean can depend on the time steps. Si or B that nothing takes up stays adsorbed, so its dose limits itself by assumption. Bare foreign adatoms that are under 1e-20 a site name no solid, unless the face also holds islands of them, or bare carbon chains.", "crowding": "A fragment's binding weakens as in DFT's layers of it, or of one with the same two or more atoms other than H, and steeply beyond the densest, which a small cell can make too sharp for a large ligand. Any other, and NH3, is raised by the layer's spreading pressure times its van der Waals footprint, and if it's volatile by at most its binding. Any attraction in DFT's layers is left out, unless single atoms gather into islands. A gas with a calculated vapour pressure counts as volatile above 1e-4 Pa, a sharp switch that can itself start or stop the growth. Only this cycle's own layers lend their curves, so another cycle on this face may crowd the same fragment differently. A molecule that may lie on top of the layer takes almost no room, so one that evaporates slowly can pile up past a layer. A metal complex's saddle is raised as its reactants are, and any other by the mean of its two sides. There are no hydrogen bonds between unlike species, so NH3 and H2O are hindered too much. In 5678 of our rev-vdW-DF2 calculations of a fragment or a saddle in a layer of another, made after this rule was chosen, the mean rise was 0.52 eV, and 0.80 eV by this rule, whose mean error was 0.50 eV (77% of the rises' mean size). 40% of those layers were of O, CO, Cl or F, and 75% on pure metals. A full layer can jam, since a step's products need their whole size in it, which can give a false lack of growth. Growth can be very sensitive to those sizes: making one residue 7% smaller cut one cycle's a hundredfold, and giving fragments that differ only in H their own sizes, in place of one, moved some onsets by over 200 K, in several functionals alike. The model also assumes that H crowds only H, that bare metal atoms crowd only each other, that a co-reactant's own O, N, halogen, Si, B, Al or Zn species crowd only each other (but for O beside a halide or oxide precursor), and that all the rest crowd each other. In DFT's layers those groups do crowd each other. The assumption stands in for a real layer's defects and for reactions on top of it, so the groups' amounts can add up to more than a real face holds. One further run has a single group. Where a layer was calculated in two cells, and its lone fragment binds more strongly in the wider one than in the narrower, that gain is left out, as is any smaller repulsion."}, "checks_against_measurements": ["This model missed our pass mark against published processes (70% of each outcome right, and temperatures within 50 K, better than guessing their median and 75% in order). So did an earlier version, whose cases guided its changes. It ran at its own doses, on flat faces, and is fitted to no case, but wasn't built blind to any. Growth counted, self-limited or not, at any temperature that the paper tried, unless one foreign solid stayed favoured. The figures are rev-vdW-DF2's. Its new cases are too few for a pass. Of 6 processes that grew the metal, it grew it in 3, but all of those are just old cases with one more dose. In 6 that grew an oxide or a nitride, it grew no metal, but nothing else either. For 7 precursors, its temperatures of decomposition were a mean 219 K from the published ones (42% of the absolute temperature; +162 K with its sign), or 120 K (23%; +40 K) if their carbon can become graphite, against 85 K for guessing their median. Many of the published ones are only upper bounds, and one is disputed. On the old cases, which are no test of the changes, it grew the metal in 19 of the 24 that did (RPBE in 4, and rev-vdW-DF2 in 2 if every adsorbate crowds every other), and wrongly in 3 of the 11 that didn't. It was off by 78 K (16%; +58 K) in 18 lowest reported temperatures of growth, against 47 K for guessing, and by 267 K (50%; +255 K) in 8 of decomposition, or 126 K (24%; +37 K) with graphite, against 86 K. Temperatures outside 50 to 650 °C count as those ends, and without graphite 9 of the 15 precursors didn't decompose below 650 °C. Most of the processes that grew the metal burn the ligands of Ru, Rh or Ir, and none confirms the model's growth from a chloride, or of a silicide or an aluminide.", "The model also missed our pass mark on published processes for Co, Cu, Ni, Pt, W and four nitrides, with no silicide or aluminide among them. They were listed beforehand, but the model was then changed after runs on closely related cycles, and a few weren't calculated. In rev-vdW-DF2 it grew the metal in 13 of 15 that did (7 if every adsorbate crowds every other, and 4 in RPBE), though two of those were only a Cu precursor's own decomposition. The count stayed at 13 until more of nitrogen's steps were added, which made it 14, but that came after these results had been seen, so the gain is no test. It grew the metal in just 2 of 12 more that had been set aside as poorer tests. It grew a conducting nitride in 2 of 10 that did, and only from 450 °C. Of 28 that gave an oxide, another nitride or nothing, it wrongly grew the conductor in 11 (4 with that crowding), and nothing in 14. With O₂ or O₃ as the only co-reactant, all 12 processes of Co, Cu, Ni and W really gave oxides, but it gave the metal in 7. It was off by a mean 122 K (23% of the absolute temperature; +89 K with its sign) in 11 lowest reported temperatures of growth, most of all on the nitrides, against 79 K for guessing their median. In 11 temperatures of decomposition, many only bounds and none on Cu or Ni, it was off by 264 K (51%; +264 K), or 135 K (26%; +84 K) with graphite, against 66 K. Those figures count as 650 °C the 2 that didn't grow below that, and the 7 that didn't decompose (1 with graphite).", "Against the tabulated enthalpies of 26 whole reactions of 12 precursors (halides, carbonyls and RuO₄), for each molecule of precursor, the mean absolute error was 1.57 eV (47% of the mean size) in rev-vdW-DF2, 1.59 (47%) in r²SCAN+rVV10, 1.94 (57%) in optB88-vdW and 1.76 (52%) in RPBE. Every one was too far uphill in every method, so the methods' spread doesn't show this error. VASP repeated three of them in all but RPBE, and was a further 0.05 to 0.36 eV uphill (2% to 13% of the error). In rev-vdW-DF2, 93 differences between them of over 0.3 eV (5.1 on average) were 15% off, and 95% had the right sign. So rev-vdW-DF2 missed our pass mark (0.5 eV and 15%). For 3 that burn two precursors' ligands, the mean absolute error was 5.53 eV (8.9% of the mean size) in rev-vdW-DF2, 4.46 (7.1%) in r²SCAN+rVV10, 5.67 (9.1%) in optB88-vdW and 4.88 (7.8%) in RPBE. So rev-vdW-DF2 missed our pass mark (the same).", "Against 15 barriers of small molecules on Ru, Rh, Ir and NiAl, derived from measurements (three are those of functionals that match molecular beams, one of them RPBE), the mean absolute error was 0.41 eV (46% of the mean size) in rev-vdW-DF2, 0.50 (55%) in r²SCAN+rVV10, 0.35 (39%) in optB88-vdW and 0.16 (18%) in RPBE. On average rev-vdW-DF2 put the 7 from the gas 0.56 eV (77%) too low, the 5 splittings on the surface 0.29 eV (31%) too low and the 3 recombinations 0.28 eV (22%) too high. In rev-vdW-DF2, 29 differences between them of over 0.2 eV (0.87 on average) were 58% off, and 86% had the right sign. So rev-vdW-DF2 missed our pass mark (0.2 eV and 25%, with differences under 50% off and 85% right in sign). RPBE met it. Trends between faces are barely tested. No measured case had a halogen, a precursor or a large ligand, or was on Mo or a silicide.", "Against 9 binding energies of H, O and small molecules on Ru, Rh and Ir, derived from measurements, the mean absolute error was 0.33 eV (29% of the mean size) in rev-vdW-DF2, 0.49 (43%) in r²SCAN+rVV10, 0.33 (29%) in optB88-vdW and 0.29 (25%) in RPBE. In rev-vdW-DF2, all of them were too strong. RPBE's error is mostly that of NH₃ and two alkanes, which it binds too weakly or not at all. So rev-vdW-DF2 missed our pass mark (0.2 eV and 25%, with differences under 50% off and 85% right in sign). Trends between faces are barely tested. No measured case had a halogen, a precursor or a large ligand, or was on Mo or a compound."], "this_network": {"fragments": 92, "steps": {"with a saddle": 122, "with no saddle on their lowest proposed path": 1, "with an estimated top": 5, "dropped, since a fragment of theirs falls apart by itself": 1}, "layers": 16}, "how_steps_are_given": "All are for the bare face, and count from reactants that lie apart, so crowding changes them. A rate is the constant times each reactant's coverage, and a landing's is for one site at its dose's pressure. The lists of fastest steps rank only scissions, chosen transfers and desorption, and not additions or most other reverse steps, which may be faster.", "cycle": {"simulation": "rev-vdW-DF2's at 400 °C", "outcome": "no growth of Cu, with solid C favoured", "route": "A closed route for one unit of film, which doesn't run at any useful rate. It's pieced together from the commonest steps in any of that simulation's cycles, with a preference for taking up a co-reactant and for ordinary by-products.", "net": {"reaction": "Cu(hfac)(vtms)(g) + 1/2 SiH4(g) → Cu(s) + 1/2 SiH3OC(CF3)(CHC(CF3)(O))(g) + 1/2 Hhfac(g) + vtms(g)", "electronic energy, and free energy at 200, 300 and 400 °C with each gas at 1 bar, in eV": {"rev-vdW-DF2": [-0.15, -0.67, -0.78, -0.89], "r²SCAN+rVV10": [-0.12, -0.65, -0.76, -0.87], "optB88-vdW": [-0.09, -0.61, -0.72, -0.83], "RPBE": [-0.12, -0.64, -0.75, -0.86]}, "by_other_methods": {"about": "Enthalpy at 298 K, partly from measurement. The gases and the solid's free atoms are in each method, in Gaussians, with rev-vdW-DF2's vibrations. It has no spin–orbit coupling, whose lowering of a heavy atom would put deposition further downhill. No rate or simulation uses it. Against the tabulated enthalpies of 12 reductions of gaseous halides and oxides by H₂, the mean absolute error was 0.46 eV (20% of the mean size) in ωB97M-V, 0.55 (23%) in ωB97M(2) and 0.35 (15%) in CCSD(T). So ωB97M-V missed our pass mark (0.5 eV and 15%). On the 26 reactions by which the slabs' methods were checked, the mean absolute error was 0.72 eV (21% of the mean size) in ωB97M-V, 0.85 (25%) in ωB97M(2) and 0.32 (9.4%) in CCSD(T). On the 3 that burn ligands, the mean absolute error was 1.68 eV (2.7% of the mean size) in ωB97M-V, 1.68 (2.7%) in ωB97M(2) and 0.32 (2.1%) in CCSD(T) (on the 1 that gave a value). No scored case had Rh or Ir.", "enthalpy_at_25_°C_eV": {"CCSD(T)": 0.22, "ωB97M-V": -0.22, "ωB97M(2)": 0.2}}}, "doses": [{"dose": "Cu(hfac)(vtms)", "sum": "Cu(hfac)(vtms)(g) → Cu(s) + 1/2 Hhfac(g) + 1/2 CF3C(O)CC(CF3)O* + vtms(g)", "steps": [{"step": "Cu(hfac)(vtms)(g) → Cu(hfac)(vtms)*", "rev-vdW-DF2": [-1.21, 0.0, 3.6, 3.6, 3.5], "r²SCAN+rVV10": [-1.69, 0.0, 3.6, 3.6, 3.5], "optB88-vdW": [-1.57, 0.0, 3.6, 3.6, 3.5], "RPBE": [0.81, 0.81, -10.1, -8.4, -7.2]}, {"step": "Cu(hfac)(vtms)* → Cu(vtms)* + hfac*", "rev-vdW-DF2": [0.3, 0.3, 10.7, 11.3, 11.7], "r²SCAN+rVV10": [0.18, 0.18, 11.9, 12.1, 12.2], "optB88-vdW": [0.41, 0.41, 9.4, 10.3, 10.9], "RPBE": [0.07, 0.07, 12.7, 12.7, 12.8], "bonds_at_the_saddle": "Cu–O 2.42 Å", "log10_prefactor": 13.9}, {"step": "hfac* → CF3C(O)CC(CF3)O* + H*", "times": "1/2", "rev-vdW-DF2": [0.37, 1.15, 1.7, 3.6, 4.9], "r²SCAN+rVV10": [0.22, 1.15, 1.8, 3.6, 4.9], "optB88-vdW": [0.46, 1.26, 0.6, 2.6, 4.1], "RPBE": [0.62, 1.3, 0.2, 2.3, 3.8], "bonds_at_the_saddle": "C–H 1.70 Å", "log10_prefactor": 13.7}, {"step": "hfac* + H* → Hhfac*", "times": "1/2", "rev-vdW-DF2": [0.1, 0.88, 4.4, 6.0, 7.1], "r²SCAN+rVV10": [0.54, 1.17, 1.4, 3.5, 5.0], "optB88-vdW": [0.1, 0.91, 4.1, 5.8, 6.9], "RPBE": [-0.38, 0.68, 6.5, 7.8, 8.6], "bonds_at_the_saddle": "O–H 1.37 Å", "log10_prefactor": 13.7}, {"step": "Hhfac* → Hhfac(g)", "times": "1/2", "rev-vdW-DF2": [0.47, 0.47, 12.9, 13.1, 13.1], "r²SCAN+rVV10": [0.67, 0.67, 10.7, 11.8, 12.5], "optB88-vdW": [0.66, 0.66, 10.8, 11.9, 12.6], "RPBE": [-0.35, 0.0, 13.0, 13.1, 13.1], "log10_prefactor": 17.2}, {"step": "Cu(vtms)* → Cu* + vtms*", "note": "Its top is the highest of several saddles.", "rev-vdW-DF2": [0.73, 0.81, 4.4, 5.9, 7.0], "r²SCAN+rVV10": [0.72, 0.84, 4.2, 5.7, 6.8], "optB88-vdW": [0.73, 0.79, 4.7, 6.2, 7.2], "RPBE": [1.13, 1.13, 0.9, 3.1, 4.6], "bonds_at_the_saddle": "Cu–C 3.09 Å", "log10_prefactor": 13.1}, {"step": "vtms* → vtms(g)", "rev-vdW-DF2": [0.59, 0.59, 11.5, 12.5, 13.1], "r²SCAN+rVV10": [0.9, 0.9, 8.2, 9.7, 10.8], "optB88-vdW": [0.66, 0.66, 10.7, 11.8, 12.6], "RPBE": [-0.61, 0.0, 13.0, 13.1, 13.1], "log10_prefactor": 17.7}, {"step": "Cu* → Cu(s)", "reaction_energy_eV": {"rev-vdW-DF2": -0.81, "r²SCAN+rVV10": -0.97, "optB88-vdW": -0.76, "RPBE": -0.7}}]}, {"dose": "SiH4", "sum": "1/2 CF3C(O)CC(CF3)O* + 1/2 SiH4(g) → 1/2 SiH3OC(CF3)(CHC(CF3)(O))(g)", "steps": [{"step": "SiH4(g) → SiH4*", "times": "1/2", "rev-vdW-DF2": [-0.28, 0.0, 5.2, 5.1, 5.0], "r²SCAN+rVV10": [-0.64, 0.0, 5.2, 5.1, 5.1], "optB88-vdW": [-0.17, 0.0, 4.5, 4.3, 4.2], "RPBE": [0.36, 0.36, -1.1, -0.4, 0.2]}, {"step": "SiH4* → SiH3* + H*", "times": "1/2", "rev-vdW-DF2": [-0.46, 0.03, 13.0, 13.1, 13.1], "r²SCAN+rVV10": [-0.52, 0.01, 13.0, 13.1, 13.1], "optB88-vdW": [-0.45, 0.05, 13.0, 13.0, 13.1], "RPBE": [-0.47, 0.04, 13.0, 13.1, 13.1], "bonds_at_the_saddle": "Si–H 1.95 Å", "log10_prefactor": 13.3}, {"step": "CF3C(O)CC(CF3)O* + H* → hfac*", "times": "1/2", "rev-vdW-DF2": [-0.37, 0.78, 5.2, 6.7, 7.7], "r²SCAN+rVV10": [-0.22, 0.93, 3.7, 5.3, 6.5], "optB88-vdW": [-0.46, 0.8, 5.0, 6.5, 7.5], "RPBE": [-0.62, 0.67, 6.3, 7.6, 8.4], "bonds_at_the_saddle": "C–H 1.70 Å", "log10_prefactor": 13.5}, {"step": "hfac* + SiH3* → SiH3OC(CF3)(CHC(CF3)(O))*", "times": "1/2", "rev-vdW-DF2": [-0.11, 0.4, 7.2, 8.0, 8.5], "r²SCAN+rVV10": [-0.1, 0.5, 6.2, 7.1, 7.7], "optB88-vdW": [-0.21, 0.44, 6.8, 7.6, 8.2], "RPBE": [0.61, 0.61, 4.9, 6.1, 7.0], "bonds_at_the_saddle": "O–Si 2.33 Å", "log10_prefactor": 11.5}, {"step": "SiH3OC(CF3)(CHC(CF3)(O))* → SiH3OC(CF3)(CHC(CF3)(O))(g)", "times": "1/2", "rev-vdW-DF2": [0.78, 0.78, 10.5, 11.9, 12.9], "r²SCAN+rVV10": [1.49, 1.49, 2.9, 5.7, 7.5], "optB88-vdW": [0.95, 0.95, 8.7, 10.4, 11.6], "RPBE": [-1.41, 0.0, 13.0, 13.1, 13.1], "log10_prefactor": 18.8}]}]}, "competing_reactions": {"fastest_steps_of_each_reactant_and_ligand": {"Cu(hfac)(vtms)*": [{"step": "Cu(hfac)(vtms)* → Cu(vtms)* + hfac*", "values": "as above"}, {"step": "Cu(hfac)(vtms)* → Cu(hfac)(vtms)(g)", "rev-vdW-DF2": [1.21, 1.21, 5.1, 7.3, 8.7], "r²SCAN+rVV10": [1.69, 1.69, 0.1, 3.1, 5.2], "optB88-vdW": [1.57, 1.57, 1.3, 4.1, 6.0], "RPBE": [-0.81, 0.0, 13.0, 13.1, 13.1], "log10_prefactor": 17.9}, {"step": "Cu(hfac)(vtms)* + H* → Cu(vtms)* + Hhfac*", "note": "Its top is the highest of several saddles.", "rev-vdW-DF2": [0.4, 0.88, 4.7, 6.2, 7.3], "r²SCAN+rVV10": [0.72, 1.07, 2.7, 4.6, 5.9], "optB88-vdW": [0.51, 0.93, 4.1, 5.7, 6.9], "RPBE": [-0.31, 0.8, 5.5, 6.9, 7.9], "bonds_at_the_saddle": "Cu–O 2.01 Å, O–H 1.31 Å", "log10_prefactor": 14.0}], "SiH4*": [{"step": "SiH4* → SiH3* + H*", "values": "as above"}, {"step": "SiH4* → SiH4(g)", "rev-vdW-DF2": [0.28, 0.28, 12.5, 12.9, 13.1], "r²SCAN+rVV10": [0.64, 0.64, 8.6, 9.7, 10.5], "optB88-vdW": [0.17, 0.17, 13.0, 13.1, 13.1], "RPBE": [-0.36, 0.0, 13.0, 13.1, 13.1], "log10_prefactor": 15.4}], "vtms*": [{"step": "vtms* → vtms(g)", "values": "as above"}, {"step": "vtms* → Si(CH3)3* + CH2CH*", "rev-vdW-DF2": [0.44, 0.88, 2.6, 4.2, 5.4], "r²SCAN+rVV10": [0.26, 0.8, 3.5, 5.0, 6.0], "optB88-vdW": [0.54, 0.97, 1.7, 3.5, 4.7], "RPBE": [0.67, 1.17, -0.5, 1.6, 3.2], "bonds_at_the_saddle": "C–Si 2.49 Å", "log10_prefactor": 12.0}, {"step": "vtms* → Si(CH3)2(CHCH2)* + CH3*", "rev-vdW-DF2": [0.35, 1.42, -2.9, -0.3, 1.5], "r²SCAN+rVV10": [0.13, 1.32, -1.9, 0.6, 2.3], "optB88-vdW": [0.47, 1.54, -4.2, -1.4, 0.6], "RPBE": [0.72, 1.84, -7.4, -4.0, -1.7], "bonds_at_the_saddle": "Si–C 2.25 Å", "log10_prefactor": 12.2}], "hfac*": [{"step": "hfac* → CF2C(O)CHC(CF3)O* + F*", "rev-vdW-DF2": [0.14, 0.92, 3.3, 4.9, 6.0], "r²SCAN+rVV10": [-0.16, 0.85, 4.0, 5.5, 6.5], "optB88-vdW": [0.12, 0.87, 3.8, 5.3, 6.4], "RPBE": [0.69, 1.33, -1.2, 1.2, 2.9], "bonds_at_the_saddle": "C–F 1.93 Å", "log10_prefactor": 13.0}, {"step": "hfac* → CF3C(O)CC(CF3)O* + H*", "values": "as above"}]}, "the_precursor_alone": {"gases_given_off_less_taken_up_per_nm2": {"Cu(hfac)(vtms)(g)": -3.3, "vtms(g)": 3.3, "HF(g)": 2.0, "Cu(hfac)2(g)": 0.3, "C2H2(g)": 0.24, "Hhfac(g)": 0.067, "H2(g)": 0.0099}, "left_on_each_nm2": {"CF3C(O)CC(CF3)O*": 2.1, "F*": 1.2, "CCO*": 1.1}, "one_of_its_routes": "Cu(hfac)(vtms)(g) → 1/2 Cu(s) + 1/2 Cu(hfac)2(g) + vtms(g)", "steps": [{"step": "Cu(hfac)(vtms)(g) → Cu(hfac)(vtms)*", "values": "as above"}, {"step": "Cu(hfac)(vtms)* → Cu(vtms)* + hfac*", "values": "as above"}, {"step": "Cu(vtms)* → Cu* + vtms*", "values": "as above"}, {"step": "Cu* + hfac* → Cu(hfac)*", "times": "1/2", "rev-vdW-DF2": [-0.62, 0.06, 11.7, 11.8, 11.9], "r²SCAN+rVV10": [-0.56, 0.12, 11.2, 11.4, 11.5], "optB88-vdW": [-0.59, 0.04, 12.0, 12.1, 12.1], "RPBE": [-1.07, 0.0, 12.4, 12.4, 12.4], "bonds_at_the_saddle": "Cu–O 3.89 Å", "log10_prefactor": 12.4}, {"step": "Cu(hfac)* + hfac* → Cu(hfac)2*", "times": "1/2", "rev-vdW-DF2": [-0.04, 0.06, 11.8, 11.9, 12.0], "r²SCAN+rVV10": [0.01, 0.12, 11.1, 11.3, 11.5], "optB88-vdW": [-0.16, 0.0, 13.0, 12.9, 12.8], "RPBE": [0.17, 0.21, 10.1, 10.5, 10.8], "bonds_at_the_saddle": "Cu–O 2.46 Å", "log10_prefactor": 12.4}, {"step": "Cu(hfac)2* → Cu(hfac)2(g)", "times": "1/2", "rev-vdW-DF2": [1.65, 1.65, 0.3, 3.3, 5.3], "r²SCAN+rVV10": [2.08, 2.08, -4.2, -0.5, 2.1], "optB88-vdW": [2.04, 2.04, -3.8, -0.1, 2.4], "RPBE": [-0.42, 0.0, 13.0, 13.1, 13.1], "log10_prefactor": 17.8}, {"step": "vtms* → vtms(g)", "values": "as above"}, {"step": "Cu* → Cu(s)", "times": "1/2", "values": "as above"}]}, "by_thermodynamics": {"Cu(hfac)(vtms)": {"reaction": "Cu(hfac)(vtms)(g) → SiO2(s) + Cu(s) + 33/4 C(s) + 7/4 CH4(g) + 6 HF(g)", "electronic energy, and free energy at 200, 300 and 400 °C with each gas at 1 bar, in eV": {"rev-vdW-DF2": [-8.85, -13.02, -13.82, -14.61], "r²SCAN+rVV10": [-8.83, -13.0, -13.8, -14.59], "optB88-vdW": [-8.92, -13.08, -13.89, -14.68], "RPBE": [-7.66, -11.83, -12.64, -13.43]}}, "SiH4": {"reaction": "15/4 Cu(s) + SiH4(g) → 1/4 Cu15Si4(s) + 2 H2(g)", "electronic energy, and free energy at 200, 300 and 400 °C with each gas at 1 bar, in eV": {"rev-vdW-DF2": [-0.49, -1.08, -1.19, -1.31], "r²SCAN+rVV10": [-0.6, -1.19, -1.3, -1.42], "optB88-vdW": [-0.25, -0.84, -0.95, -1.07], "RPBE": [-0.31, -0.9, -1.01, -1.13]}}}, "decomposition_in_the_gas": {"method": "Single points in Gaussian bases in our DFT code, on PBE0-D3(BJ) structures, for the single steps that a search with the learned potential OrbMol-v2 found likeliest. Saddles have transition-state theory's rates, and bonds that break without one a ceiling, from rejoining at every collision. Surfaces, chains and routes of several steps aren't counted, and can be far faster. Against 5 measured rates of silanes' and aluminium alkyls' eliminations at high pressure, the rates were off by a mean factor of 18.1 in ωB97M-V, 19.8 in PBE0-D3(BJ) and 86.0 in r²SCAN-D4. So ωB97M-V missed our pass mark (tenfold, with differences under 50% off and 85% right in sign). No transition metal's rate was checked, nor the slowing at low pressure. These rates aren't in the simulation.", "Cu(hfac)(vtms)": {"fastest_at_400_°C": "Cu(hfac)(vtms) → Cu(hfac) + vtms", "log10 of a ceiling on the calculated channels' forward rate per second at 200, 300 and 400 °C": {"ωB97M-V": [1.1, 4.4, 6.4], "PBE0-D3(BJ)": [-0.4, 3.1, 5.6], "r²SCAN-D4": [-4.1, 0.1, 3.0], "ωB97M(2)": [-2.0, 1.8, 4.5], "CCSD(T)": [-1.2, 2.4, 5.0]}}, "SiH4": {"fastest_at_400_°C": "SiH4 → SiH2 + H2", "doubts": ["This molecule is one of the check's. At 837 °C and high pressure, ωB97M-V's rate for single molecules is 7.4 times too slow."], "log10 of the calculated channels' forward rate per second at 200, 300 and 400 °C": {"ωB97M-V": [-13.9, -9.4, -6.3], "PBE0-D3(BJ)": [-14.8, -10.2, -6.9], "r²SCAN-D4": [-15.2, -10.5, -7.2], "ωB97M(2)": [-14.9, -10.2, -7.0], "CCSD(T)": [-14.4, -9.8, -6.7]}}}}, "one_simulated_cycle": {"about": "Only the largest amounts are given.", "doses": [{"dose": "Cu(hfac)(vtms)", "gases_given_off_less_taken_up": {}, "left_after_its_purge": {"Si*": 14, "CCO*": 3.6, "F*": 2.0, "CF3C(O)CC(CF3)O*": 0.98, "C2*": 0.23}}, {"dose": "SiH4", "gases_given_off_less_taken_up": {}, "left_after_its_purge": {"Si*": 14, "CCO*": 3.6, "F*": 2.0, "CF3C(O)CC(CF3)O*": 0.98, "C2*": 0.23}}]}}